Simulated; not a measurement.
{"series": "Pt(CH3)2*, on the clean faces of conductors", "what_changes": "the face", "about": "These values are gathered from the members' own records, and the series may have further members that aren't given here. A pair of members is compared in the methods that have both. The methods disagree on it if two put it in opposite orders, each by more than any stated margin, and it's otherwise too close to tell if one is within that margin. Signs are counted likewise. A percentage is null where the mean size is within the margin. Agreement between methods doesn't show that they're right.", "quantities": [{"quantity": "the energy of Pt(solid) + 2 CH4(g) → Pt(CH3)2* + H2(g), in eV", "methods_and_checks": ["Plane-wave PAW DFT. rev-vdW-DF2 made the structures and vibrations, from starts that learned potentials proposed, and r²SCAN+rVV10, optB88-vdW and RPBE are single points on those structures. optB88-vdW is close kin to rev-vdW-DF2, so their agreement shows little, and RPBE has no dispersion, so it binds large fragments too weakly. A star marks what is adsorbed. Each fragment is alone in its cell on a clean face, where a film that grows is crowded and rough. Energies are electronic, with no zero-point energy unless they say so. Against 9 binding energies of H, O and small molecules on Ru, Rh and Ir, derived from measurements, the mean absolute error was 0.33 eV (29% of the mean size) in rev-vdW-DF2, 0.49 (43%) in r²SCAN+rVV10, 0.33 (29%) in optB88-vdW and 0.29 (25%) in RPBE. In rev-vdW-DF2, all of them were too strong. RPBE's error is mostly that of NH₃ and two alkanes, which it binds too weakly or not at all. In rev-vdW-DF2, 7 differences between them of over 0.2 eV (0.61 on average) were 25% off, and 100% had the right sign. So rev-vdW-DF2 missed our pass mark (0.2 eV and 25%, with differences under 50% off and 85% right in sign). Trends between faces are barely tested. No measured case had a halogen, a precursor or a large ligand, or was on Mo or a compound. In all 26 whole reactions that were checked against tabulated enthalpies (of metal halides, carbonyls and RuO₄), all four methods put the way from the gaseous precursor to the film too far uphill, by a mean 1.6 to 1.9 eV a molecule (47% to 57% of the mean size). Their spread doesn't show this error, and how it's shared among the steps is unknown."], "members": [{"member": "Pt(111)", "rev-vdW-DF2": 1.35, "r²SCAN+rVV10": 1.28, "optB88-vdW": 1.27, "RPBE": 1.83}, {"member": "PtSi(011)", "note": "It has a pose 0.10 eV lower in rev-vdW-DF2 that counts as broken, though its Pt–C distance is only 2.73 Å, so its energy depends on where a bond is taken to end. In DFT 2 of its 6 starts didn't stay whole, and the lowest of those became Pt(CH3)* + CH3*, so this minimum may be a high and short-lived one, whose energy is no guide to how strongly the face binds it.", "rev-vdW-DF2": 0.75, "r²SCAN+rVV10": 0.64, "optB88-vdW": 0.73, "RPBE": 1.01}], "agreement": {"margin": 0.05, "all methods but RPBE": {"on_each_member's_sign": {"agree": 2, "disagree": 0}, "on_each_pair's_order": {"agree": 1, "disagree": 0}}, "all methods": {"on_each_member's_sign": {"agree": 2, "disagree": 0}, "on_each_pair's_order": {"agree": 1, "disagree": 0}}, "r²SCAN+rVV10 against rev-vdW-DF2": {"on_each_member's_sign": {"agree": 2, "disagree": 0}, "on_each_pair's_order": {"agree": 1, "disagree": 0}, "mean_difference": -0.09, "mean_absolute_difference_as_percent_of_the_mean_size": 8.6, "mean_absolute_difference_in_changes_between_members_as_percent_of_their_mean_size": 6.7}, "optB88-vdW against rev-vdW-DF2": {"on_each_member's_sign": {"agree": 2, "disagree": 0}, "on_each_pair's_order": {"agree": 1, "disagree": 0}, "mean_difference": -0.05, "mean_absolute_difference_as_percent_of_the_mean_size": 4.8, "mean_absolute_difference_in_changes_between_members_as_percent_of_their_mean_size": 10.0}, "RPBE against rev-vdW-DF2": {"on_each_member's_sign": {"agree": 2, "disagree": 0}, "on_each_pair's_order": {"agree": 1, "disagree": 0}, "mean_difference": 0.37, "mean_absolute_difference_as_percent_of_the_mean_size": 35.2, "mean_absolute_difference_in_changes_between_members_as_percent_of_their_mean_size": 36.7}}}]}